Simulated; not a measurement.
{"formula": "LaCu8Zn4", "space_group": "I4/mmm", "property": "relaxed structure and formation energy", "method": {"name": "r²SCAN", "program": "dft", "known_error": "On alloys and other crystals with few anions or none in our tests, it missed measured formation enthalpies by 0.05 eV per atom and volumes by 1.5% on average. Its competing phases and elements may have used any of our builds. Put on one zero, their energies agreed within 0.13 meV per atom in nine of ten, but about one magnetic run in fifty ended in another state."}, "notes": ["A learned potential took the relaxation's first steps, and DFT finished it. No distortion of lower symmetry was looked for, except any that an order of spins or orbitals brings, so the crystal may be unstable against one.", "The hull is built from a list of measured and predicted phases of these elements, in the same method. Most of those were relaxed by a learned potential and then loosely by DFT, which in a few left the potential's cell as it was.", "In our tests the cohesive energies of 22 transition metals missed by 0.4 eV per atom on average, and a compound carries its elements' errors in proportion.", "The states at the Fermi level are averaged over about 0.1 eV.", "A label such as Cu1 counts that element's sites, in the structure's order.", "The formation energy is relative to double hcp La, fcc Cu and hcp Zn.", "Our list of phases has no other structure of this formula, so none was compared."], "values": {"formation_energy_eV_per_atom": -0.107, "energy_above_hull_meV_per_atom": 62, "cohesive_energy_eV_per_atom": 3.26, "band_gap_eV": 0.0, "states_at_fermi_level_per_eV_per_atom": 0.42, "unenhanced_sommerfeld_coefficient_mJ_per_K2_per_mol_of_atoms": 0.98, "density_g_per_cm3": 8.22, "volume_Å3_per_atom": 14.13, "magnetic_order": "none", "dimensions_of_bonding": 3, "is_polar": false, "nearest_neighbours_Å": {"Zn–Zn": 2.42, "Cu–Cu": 2.46, "Cu–Zn": 2.49, "La–Cu": 3.13}, "neighbours": {"La": "12 Cu (4 at 3.13 and 8 at 3.18 Å) and 8 Zn at 3.31 Å", "Cu1": "9 Cu (5 at 2.46 to 2.65 and 4 at 2.98 Å), 4 Zn at 2.67 Å and 1 La at 3.13 Å", "Cu2": "4 Zn at 2.49 Å, 6 Cu (2 at 2.61, 2 at 2.65 and 2 at 2.91 Å) and 2 La at 3.18 Å [distorted icosahedron]", "Zn": "2 Zn at 2.42 Å, 8 Cu (4 at 2.49 and 4 at 2.67 Å) and 2 La at 3.31 Å [icosahedron]"}, "lowest_mixture_of_other_formulas": [{"formula": "Cu3Zn", "space_group": "I4/mmm", "share_of_atoms": 0.446, "formation_energy_eV_per_atom": -0.076, "structure_is_by_analogy": true}, {"formula": "LaCu2Zn3", "space_group": "P6/mmm", "share_of_atoms": 0.392, "formation_energy_eV_per_atom": -0.313, "structure_is_by_analogy": true}, {"formula": "LaCu13", "space_group": "Fm-3c", "share_of_atoms": 0.162, "formation_energy_eV_per_atom": -0.077, "structure_is_from": "the Materials Project"}], "energy_above_that_mixture_meV_per_atom": 62}, "structure": {"cell": {"a": 8.712, "c": 4.839}, "sites": [["La", "2a", 0, 0, 0], ["Cu", "8i", 0.3588, 0, 0], ["Cu", "8j", 0.2639, 0.5, 0], ["Zn", "8f", 0.25, 0.25, 0.25]], "relaxed_in": "r²SCAN", "before_relaxation": {"source": "a calculated one from the Alexandria database", "space_group": "I4/mmm", "cell": {"a": 8.778, "c": 4.936}, "sites": [["La", "2a", 0, 0, 0], ["Cu", "8i", 0.3576, 0, 0], ["Cu", "8j", 0.2696, 0.5, 0], ["Zn", "8f", 0.25, 0.25, 0.25]]}}, "notes_on_the_results": {"notes": ["No lower state came from starting with parallel spins."]}, "run_times": {"relaxation_and_ground_state": ["The learned potential PET-MAD, first guess at the structure, which DFT may not use (13 atoms): 12 s on 4 vCPUs (AMD EPYC).", "r²SCAN single point, 5 runs (13 atoms): from 9 s (48 k-points, spin-polarised) to 34 s (160 k-points, spin-polarised, light settings) on 4 vCPUs, summing to 90 s.", "r²SCAN relaxation (13 atoms, 256 k-points, 6 steps): 14 s on 16 vCPUs (AMD EPYC).", "r²SCAN single point with band energies (13 atoms, 256 k-points, bands at 140 k-points): 14 s on 16 vCPUs (AMD EPYC).", "Together these used 14 vCPU-minutes."]}}